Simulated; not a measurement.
{"formula": "RbCd2Cl5", "space_group": "Cmcm", "property": "Bader charges", "method": {"name": "r²SCAN+rVV10, with Bader's analysis of the density", "program": "our DFT code", "known_error": "In our tests on over 100 crystals, our DFT code's and VASP's mean charges of an element differed by 0.01 e in the median, and by about 0.3 e at most, in perchlorates, where our DFT code's match a calculation with all the electrons."}, "notes": ["A Bader charge is not an oxidation state: in a salt it's usually smaller, and in an alloy it also counts how the atoms share the space.", "Our own script averages the atoms' charges, and gives any maximum of the density on a bond between two like atoms of a non-metal or metalloid to those atoms.", "The remaining notes are on the crystal's structure and ground state.", "The gap of a halide in r²SCAN+rVV10 is typically 25 to 35% too narrow, by our tests."], "values": {"mean_charges_e": {"Rb": 0.87, "Cd": 1.22, "Cl": -0.66}, "mean_basin_volumes_Å3": {"Rb": 26.7, "Cd": 16.1, "Cl": 30.0}}, "structure": {"cell": {"a": 5.438, "b": 11.889, "c": 13.048}, "sites": [["Rb", "4c", 0, 0.0031, 0.25], ["Cd", "8f", 0, 0.352, 0.0585], ["Cl", "4c", 0, 0.2824, 0.25], ["Cl", "8f", 0, 0.1577, 0.5341], ["Cl", "8f", 0, 0.4446, 0.6219]], "relaxed_in": "r²SCAN+rVV10", "starting_structure": "a calculated one from the Alexandria database"}, "ground_state": {"method": "r²SCAN+rVV10", "program": "our DFT code", "energy_above_hull_meV_per_atom": 31, "magnetic_order": "none"}, "run_times": {"this_property": ["Our DFT code, r²SCAN+rVV10 single point with Bader charges (16 atoms, 120 k-points): 8 s on 16 vCPUs (AMD EPYC)."]}}